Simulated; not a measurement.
{"formula": "Sc3NiZn2", "space_group": "P4/mmm", "property": "electron–phonon coupling and superconductivity", "method": {"name": "Harmonic phonons and their coupling to the electrons by linear response in r²SCAN, without spin–orbit coupling, and then the isotropic Eliashberg equations, with an assumed μ* of 0.13, the conventional value (arXiv:cond-mat/9604124), which we take at the phonons' root mean square energy", "program": "dft", "known_error": "In our tests on 39 superconductors it gave 0.3 to 5.5 times the measured transition temperature, and typically 1.3 times, on 20 its λ was typically 1.5 times the value inferred from experiment, and a few metals that hardly superconduct, or don't, got transitions of up to 12 K."}, "notes": ["The mesh of phonons stands for a supercell 13 Å wide. The electrons' smearing of 0.4 eV, with which the phonons were calculated, can hide a weak charge-density wave. For the sums over the Fermi surface, the phonons and their coupling were interpolated onto a much denser mesh.", "Spin fluctuations are left out, and if they are strong here they would lower the transition, or remove it.", "Our own script gets the gap at 0 K, which is Δ and not 2Δ, from the isotropic transition by Mitrović's fit, the coherence length from that gap, and the penetration depth from λ and the plasma energy, as means over directions for a crystal without defects."], "caution": "Some of these results are doubtful; see the notes after them.", "structure": {"cell": {"a": 3.25, "c": 9.926}, "sites": [["Sc", "1a", 0, 0, 0], ["Sc", "2g", 0, 0, 0.3474], ["Ni", "1d", 0.5, 0.5, 0.5], ["Zn", "2h", 0.5, 0.5, 0.1718]], "relaxed_in": "r²SCAN", "starting_structure": "a calculated one from the Alexandria database"}, "values": {"electron_phonon_coupling_lambda": 0.47, "lambda_by_the_element_that_moves": {"Sc": 0.16, "Ni": 0.13, "Zn": 0.18}, "three_lowest_branches_share_of_lambda_percent": 47, "most_strongly_coupled_share_of_the_zone_that_gives_half_of_lambda_percent": 35, "superconducting_temperature_K": 0.65, "superconducting_temperature_at_other_mu_star_K": {"0.10": 1.2, "0.16": 0.31}, "superconducting_temperature_anisotropic_K": 0.74, "superconducting_temperature_by_mcmillans_formula_K": 0.78, "superconducting_temperature_by_allen_and_dynes_formula_K": 0.8, "superconducting_gap_meV": 0.099, "london_penetration_depth_nm": 50, "coherence_length_nm": 680, "sommerfeld_coefficient_with_phonon_enhancement_mJ_per_K2_per_mol_of_formula_units": 14, "states_of_both_spins_at_fermi_level_per_eV_per_atom": 0.68, "plasma_energy_eV": 4.8, "root_mean_square_fermi_speed_1e6_m_per_s": 0.48, "coupling_weighted_logarithmic_mean_phonon_energy_meV": 12, "coupling_weighted_root_mean_square_phonon_energy_meV": 17, "lambda_times_mean_square_phonon_energy_meV2": 130, "phonon_energy_below_which_half_of_lambda_lies_meV": 11, "highest_phonon_energy_meV": 33}, "ground_state": {"method": "r²SCAN", "program": "dft", "energy_above_hull_meV_per_atom": 3, "magnetic_order": "none"}, "notes_on_the_results": {"notes": ["The anisotropic transition temperature is from equations that let the gap vary over the Fermi surface, and follow the density of states away from the Fermi level. At a quarter of that temperature, the middle 90% of the states at the Fermi level have gaps of 0.081 to 0.138 meV, a spread of 53% of their mean. With a transition under 1 K, that spread is unsure, and isn't among the values.", "With an eighth of the points on the mesh for the Fermi surface, λ comes out within 1%, and the transition within 0.1 K. The full mesh's density of states is within 3% of the converged one. The phonons' own mesh wasn't refined. At q = (0, 0, 0.5), q = (0.5, 0, 0.5) and q = (0.5, 0.5, 0.5) in the reciprocal axes of the cell that is given, where a distortion would double the primitive cell, the phonons are merely interpolated, so an instability there could be missed."]}, "run_times": {"this_property": ["r²SCAN single point, 2 runs (6 atoms): 11 s (100 k-points) and 17 s (864 k-points) on 4 vCPUs (Intel Xeon).", "r²SCAN relaxation (6 atoms, 384 k-points, 2 steps): 11 s on 4 vCPUs (Intel Xeon).", "r²SCAN DFPT electron–phonon coupling with its ground state, Boltzmann resistivity and Eliashberg equations (6 atoms, 432 k-points, 16-point q-mesh, 8,192-point fine k- and q-mesh): 24 min on 60 vCPUs (Intel Xeon).", "Together these used 24 vCPU-hours."]}}